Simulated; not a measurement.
{"material": "amorphous Fe₆₅B₃₅", "nominal_atomic_percent": {"B": 35.0, "Fe": 65.0}, "how_its_cells_were_made": "The learned potential PET-OMat-S 1.0 cooled 4 melts of about 99 atoms (starting temperature 2400 to 2500 K) at 65 to 70 K/ps, with its pressure corrected to DFT's, to 45% of their starting temperature, and then to 300 K in a few ps. VASP, in r²SCAN at one k-point, with collinear spin from a ferromagnetic start, then relaxed each glass's atoms and volume at 0 K. So fast a quench leaves more disorder than a real glass has, and the composition may really crystallise or unmix.", "cell": "Number 2 of 4. One cell's values scatter about the glass's.", "atoms_in_the_cell": {"B": 34, "Fe": 64}, "structure": {"method": "A learned potential's quench, relaxed in r²SCAN by VASP.", "cubic_cell_side_angstrom": 9.748, "positions_angstrom": {"B": [[5.88, 1.02, 7.31], [8.68, 9.06, 7.17], [2.31, 9.51, 5.85], [1.85, 0.47, 0.25], [7.64, 3.26, 5.51], [5.05, 8.49, 4.95], [0.27, 3.78, 9.59], [0.04, 6.08, 7.42], [7.59, 6.41, 5.09], [3.56, 5.82, 5.33], [5.62, 8.39, 3.25], [2.82, 3.75, 2.91], [5.19, 7.32, 7.75], [8.53, 9.67, 0.57], [6.69, 7.92, 4.62], [6.69, 9.42, 0.54], [3.56, 0.95, 9.67], [0.03, 1.88, 7.34], [6.21, 1.82, 3.16], [2.7, 3.48, 7.1], [5.08, 3.81, 8.72], [3.67, 2.41, 5.74], [5.33, 5.44, 1.81], [1.76, 0.2, 2.57], [8.55, 3.05, 7.06], [2.04, 7.49, 2.44], [1.48, 8.48, 9.3], [0.57, 4.68, 5.19], [8.34, 6.84, 3.5], [6.53, 4.67, 5.11], [1.66, 7.27, 0.76], [5.48, 2.34, 1.73], [9.48, 8.05, 3.22], [4.11, 6.05, 7.28]], "Fe": [[8.11, 2.28, 3.68], [4.25, 2.29, 3.57], [3.16, 8.82, 1.06], [0.68, 3.94, 7.51], [8.05, 7.16, 7.1], [1.48, 8.43, 4.22], [1.85, 2.38, 9.03], [0.51, 8.87, 1.44], [5.53, 6.5, 5.71], [0.98, 7.98, 7.11], [0.08, 6.66, 5.18], [7.46, 6.0, 1.33], [8.49, 5.09, 8.89], [7.46, 1.55, 1.47], [0.35, 0.29, 5.97], [5.04, 5.85, 9.51], [0.27, 1.61, 1.34], [7.46, 0.29, 8.52], [4.19, 3.75, 1.1], [8.55, 4.8, 3.88], [8.6, 2.37, 9.05], [2.8, 1.78, 1.77], [5.69, 1.69, 9.52], [4.55, 4.23, 6.43], [3.46, 7.83, 6.17], [0.73, 3.38, 3.25], [2.03, 1.41, 4.27], [9.52, 0.46, 3.49], [6.29, 8.78, 6.65], [7.86, 1.16, 6.24], [0.18, 6.25, 1.97], [5.34, 7.63, 1.37], [1.7, 4.06, 1.18], [3.88, 7.14, 3.61], [3.17, 7.26, 8.79], [3.18, 5.96, 1.47], [2.07, 5.7, 6.72], [2.65, 9.66, 8.02], [0.2, 0.28, 8.66], [1.95, 1.71, 6.67], [3.15, 4.56, 8.75], [8.79, 3.83, 1.54], [9.74, 2.73, 5.38], [5.77, 2.45, 5.35], [8.51, 8.61, 5.07], [1.15, 5.76, 9.19], [6.35, 6.29, 3.39], [4.45, 4.77, 3.78], [9.19, 7.61, 9.29], [6.44, 3.87, 2.82], [6.6, 3.88, 0.38], [4.92, 9.19, 8.78], [7.69, 8.43, 2.18], [4.29, 0.47, 5.98], [3.66, 9.49, 3.63], [1.9, 5.69, 3.72], [6.37, 5.39, 7.68], [6.43, 0.26, 4.32], [4.15, 2.13, 7.87], [2.45, 3.84, 5.06], [6.63, 2.98, 7.59], [5.25, 0.3, 1.86], [8.43, 4.91, 6.31], [6.82, 7.58, 9.13]]}}, "density": {"method": "The volume that VASP's r²SCAN gave after the learned potential's quench.", "known_error": "Against 31 measured amorphous metals it was 3% high on average, and its root-mean-square error in a change was 9%.", "g_per_cm3": 7.07}}